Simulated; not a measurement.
{"formula": "La4RhAg2In", "space_group": "R-3m", "property": "relaxed structure and formation energy", "method": {"name": "r²SCAN", "program": "dft", "known_error": "On alloys and other crystals with few anions or none in our tests, it missed measured formation enthalpies by 0.05 eV per atom and volumes by 1.5% on average. Its competing phases and elements may have used any of our builds. Put on one zero, their energies agreed within 0.13 meV per atom in nine of ten, but about one magnetic run in fifty ended in another state."}, "notes": ["A learned potential took the relaxation's first steps, and DFT finished it. No distortion of lower symmetry was looked for, except any that an order of spins or orbitals brings, so the crystal may be unstable against one.", "The hull is built from a list of measured and predicted phases of these elements, in the same method. Most of those were relaxed by a learned potential and then loosely by DFT, which in a few left the potential's cell as it was.", "In our tests the cohesive energies of 22 transition metals missed by 0.4 eV per atom on average, and a compound carries its elements' errors in proportion.", "The states at the Fermi level are averaged over about 0.1 eV.", "A label such as La1 counts that element's sites, in the structure's order.", "The formation energy is relative to double hcp La, fcc Rh, fcc Ag and tetragonal In.", "Our list of phases has no other structure of this formula, so none was compared."], "values": {"formation_energy_eV_per_atom": -0.501, "energy_above_hull_meV_per_atom": 16, "cohesive_energy_eV_per_atom": 4.16, "band_gap_eV": 0.0, "states_at_fermi_level_per_eV_per_atom": 0.6, "unenhanced_sommerfeld_coefficient_mJ_per_K2_per_mol_of_atoms": 1.41, "density_g_per_cm3": 7.58, "volume_Å3_per_atom": 27.1, "magnetic_order": "none", "dimensions_of_bonding": 3, "is_polar": false, "nearest_neighbours_Å": {"La–Rh": 2.86, "La–Ag": 3.13, "La–In": 3.43}, "neighbours": {"La1": "1 Rh at 2.86 Å, 4 Ag (3 at 3.13 and 1 at 3.23 Å), 3 In at 3.43 Å and 3 La at 3.70 Å", "La2": "3 Rh at 3.23 Å, 4 Ag (1 at 3.38 and 3 at 3.54 Å), 1 In at 3.45 Å and 6 La (3 at 3.55 and 3 at 3.70 Å)", "Rh": "8 La (2 at 2.86 and 6 at 3.23 Å, the nearest two 180° apart) [cube]", "Ag": "8 La at 3.13 to 3.54 Å and 3 In at 3.59 Å", "In": "8 La (6 at 3.43 and 2 at 3.45 Å) and 6 Ag at 3.59 Å"}, "lowest_mixture_of_other_formulas": [{"formula": "La2RhAg", "space_group": "P2_1/m", "share_of_atoms": 0.5, "formation_energy_eV_per_atom": -0.565, "structure_is_by_analogy": true}, {"formula": "La5In3", "space_group": "I4/mcm", "share_of_atoms": 0.25, "formation_energy_eV_per_atom": -0.547, "structure_is_by_analogy": true}, {"formula": "La2Ag2In", "space_group": "Cmmm", "share_of_atoms": 0.156, "formation_energy_eV_per_atom": -0.447, "structure_is_by_analogy": true}, {"formula": "LaAg2", "space_group": "Imma", "share_of_atoms": 0.094, "formation_energy_eV_per_atom": -0.3, "structure_is_from": "the Materials Project"}], "energy_above_that_mixture_meV_per_atom": 16}, "structure": {"cell": {"a": 5.393, "c": 25.825}, "sites": [["La", "6c", 0, 0, 0.1106], ["La", "6c", 0, 0, 0.3663], ["Rh", "3a", 0, 0, 0], ["Ag", "6c", 0, 0, 0.2355], ["In", "3b", 0, 0, 0.5]], "relaxed_in": "r²SCAN", "before_relaxation": {"source": "a calculated one from the Alexandria database", "space_group": "R-3m", "cell": {"a": 5.399, "c": 25.918}, "sites": [["La", "6c", 0, 0, 0.1115], ["La", "6c", 0, 0, 0.3664], ["Rh", "3a", 0, 0, 0], ["Ag", "6c", 0, 0, 0.2364], ["In", "3b", 0, 0, 0.5]]}}, "notes_on_the_results": {"notes": ["No lower state came from starting with parallel or opposed spins."]}, "run_times": {"relaxation_and_ground_state": ["The learned potential PET-MAD, first guess at the structure, which DFT may not use (8 atoms): 9 s on 4 vCPUs (AMD EPYC).", "r²SCAN single point, 8 runs (8 atoms): from 10 s (196 k-points, light settings) to 24 s (196 k-points, spin-polarised, light settings) on 4 vCPUs (AMD EPYC), summing to 2.2 min.", "r²SCAN single point, 4 runs (16 atoms, spin-polarised, light settings): from 11 s (98 k-points) to 23 s (100 k-points) on 16 vCPUs (AMD EPYC), summing to 71 s.", "r²SCAN relaxation (8 atoms, 196 k-points, 6 steps): 12 s on 16 vCPUs (AMD EPYC).", "r²SCAN single point with band energies (8 atoms, 242 k-points, bands at 150 k-points): 12 s on 16 vCPUs (AMD EPYC).", "Together these used 35 vCPU-minutes."]}}